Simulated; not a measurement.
{"formula": "Cd2TeSe", "space_group": "R3m", "property": "Seebeck coefficient against doping and temperature", "of": {"carriers": "electrons"}, "method": {"name": "Boltzmann equation at a constant relaxation time, on HSE06's bands with spin–orbit coupling, as our own script fitted them to its levels and r²SCAN's", "program": "The DFT code and BoltzTraP2 26.3.1", "known_error": "In our tests on 16 doped crystals with gaps under 1 eV in r²SCAN, it missed 66 measured coefficients by 20 μV/K in the median, and nine in ten by under 70."}, "notes": ["BoltzTraP2 interpolated the bands from 142 k-points that symmetry leaves distinct, and misses further points near the edges by about 1 meV.", "Each mass is that of one parabolic band with as many electrons and the same conductivity or Seebeck coefficient. Those are of the electrons alone, and count the undoped crystal's own among them.", "The values without an axis are for grains of all orientations side by side.", "While one sign of carrier conducts, the coefficient depends on how the relaxation time changes with energy, and not on its length. The second set of values has scattering in proportion to the density of states, which in doped crystals missed measurements by more, nearly always falling short, and sometimes had the wrong sign.", "The highest power factor is sought among the dopings of 10¹⁷ to 10²¹ per cm³ that give the coefficient the carriers' own sign, and leave the Fermi level within 0.5 eV of the gap.", "Doping only moves the Fermi level in the static crystal's bands, which is crude at 10²¹ per cm³. Phonon drag and polarons are left out, and whether the crystal can be so doped or so heated isn't calculated.", "The remaining notes are on the crystal's structure and ground state.", "Without spin–orbit coupling, a narrow gap in r²SCAN+rVV10 of a compound of Sb, Te, Hg or Tl can be too wide as well as too narrow.", "With spin–orbit coupling a gap in r²SCAN+rVV10 is usually too narrow, so it needn't be nearer the real one than the gap without."], "caution": "Some of these results are doubtful; see the notes after them.", "structure": {"cell": {"a": 4.462, "c": 21.862}, "sites": [["Cd", "3a", 0, 0, 0], ["Cd", "3a", 0, 0, 0.4894], ["Te", "3a", 0, 0, 0.6184], ["Se", "3a", 0, 0, 0.1207]], "relaxed_in": "r²SCAN+rVV10", "starting_structure": "a calculated one from the Alexandria database"}, "values": {"net_doping_per_cm3": [1e+18, 1e+19, 1e+20, 1e+21], "seebeck_coefficient_microvolt_per_K": {"300 K": [-212, -72, null, null], "600 K": [-303, -132, null, null], "900 K": [-355, -180, -64, null]}, "seebeck_coefficient_with_scattering_by_density_of_states_microvolt_per_K": {"300 K": [-161, -37, null, null], "600 K": [-243, -79, null, null], "900 K": [-294, -117, -15, null]}, "seebeck_coefficient_by_axis_microvolt_per_K": {"a": {"300 K": [-212, -72, null, null], "600 K": [-303, -132, null, null], "900 K": [-353, -180, -66, null]}, "c": {"300 K": [-212, -72, null, null], "600 K": [-302, -132, null, null], "900 K": [-358, -178, -61, null]}}, "conductivity_over_relaxation_time_1e18_per_ohm_m_s": {"300 K": [0.24, 2.1, null, null], "600 K": [0.22, 2.0, null, null], "900 K": [0.2, 1.9, 13, null]}, "conductivity_over_relaxation_time_by_axis_1e18_per_ohm_m_s": {"a": {"300 K": [0.24, 2.1, null, null], "600 K": [0.22, 2.0, null, null], "900 K": [0.2, 1.8, 13, null]}, "c": {"300 K": [0.24, 2.1, null, null], "600 K": [0.22, 2.0, null, null], "900 K": [0.2, 1.9, 13, null]}}, "undoped_seebeck_coefficient_microvolt_per_K": {"600 K": -368, "900 K": -274}, "undoped_seebeck_coefficient_with_scattering_by_density_of_states_microvolt_per_K": {"600 K": -650, "900 K": -445}, "undoped_seebeck_coefficient_by_axis_microvolt_per_K": {"a": {"600 K": -248, "900 K": -191}, "c": {"600 K": -694, "900 K": -490}}, "undoped_conductivity_over_relaxation_time_1e18_per_ohm_m_s": {"600 K": 0.0014, "900 K": 0.032}, "undoped_conductivity_over_relaxation_time_by_axis_1e18_per_ohm_m_s": {"a": {"600 K": 0.0015, "900 K": 0.034}, "c": {"600 K": 0.0011, "900 K": 0.026}}, "undoped_carriers_of_each_sign_per_cm3": {"600 K": 4900000000000000.0, "900 K": 1.3e+17}, "fermi_level_above_the_conduction_band_bottom_eV": {"300 K": [0.01, 0.14, null, null], "600 K": [-0.05, 0.12, null, null], "900 K": [-0.13, 0.09, 0.49, null]}, "conductivity_mass_in_electron_masses": {"300 K": [0.12, 0.13, null, null], "600 K": [0.13, 0.14, null, null], "900 K": [0.14, 0.15, 0.22, null]}, "seebeck_mass_in_electron_masses": {"300 K": [0.11, 0.11, null, null], "600 K": [0.11, 0.12, null, null], "900 K": [0.12, 0.12, 0.16, null]}, "highest_power_factor_over_relaxation_time_1e10_W_per_m_K2_s": {"300 K": 1.3, "600 K": 3.5, "900 K": 6.3}, "doping_at_that_power_factor_per_cm3": {"300 K": 3e+18, "600 K": 1e+19, "900 K": 2e+19}, "seebeck_coefficient_at_that_power_factor_microvolt_per_K": {"300 K": -131, "600 K": -132, "900 K": -130}, "gap_of_these_bands_eV": 0.77}, "ground_state": {"method": "r²SCAN+rVV10", "program": "dft", "energy_above_hull_meV_per_atom": 19, "magnetic_order": "none"}, "notes_on_the_results": {"notes": ["The bands are r²SCAN's, corrected by a fit to HSE06's own levels at 46 k-points. Near the edges the fit misses a point that is left out of it by about 1 meV, on average.", "The bands have a gap of 0.77 eV, against a gap of 0.42 eV in r²SCAN with spin–orbit coupling.", "Within 0.3 eV of their bottom, the conduction bands have minima at Γ (one valley).", "The undoped values hang on the gap, and the coefficient above all on the assumption that electrons and holes have the same relaxation time. At 600 K they hold only for a perfect crystal, since a real one's defects can outnumber so few carriers. At 300 K the gap is too wide for the sums to give them.", "A null Seebeck coefficient at one doping is where the Fermi level would lie over 0.5 eV beyond the gap, which wasn't calculated."]}, "run_times": {"this_property": ["r²SCAN single point, 2 runs (4 atoms): 4 s (108 k-points) and 9 s (338 k-points) on 4 vCPUs (AMD EPYC).", "r²SCAN single point with band energies, 2 runs (4 atoms, 196 k-points): 7 s (bands at 3 k-points) and 12 s (bands at 98 k-points) on 4 vCPUs (AMD EPYC).", "r²SCAN+SOC single point with band energies, 3 runs (4 atoms, 196 k-points): from 14 s (bands at 8 k-points) to 21 s (bands at 42 k-points) on 4 vCPUs (AMD EPYC), summing to 51 s.", "r²SCAN+SOC single point with band energies, 2 runs (4 atoms, 196 k-points): 11 s (bands at 48 k-points) and 12 s (bands at 54 k-points) on 16 vCPUs (AMD EPYC).", "Gaussian-process model of a hybrid's correction to the bands, 3 runs: 1 s each on 4 vCPUs (Intel Xeon), summing to 3 s.", "HSE06+SOC single point with band energies, 2 runs (4 atoms, 49 k-points, light settings): 83 s (bands at 21 k-points) and 84 s (bands at 17 k-points) on 16 vCPUs (AMD EPYC).", "BoltzTraP2, band interpolation and Boltzmann transport (4 atoms, 8 bands, 142 irreducible k-points): 10 s on 4 vCPUs (Intel Xeon).", "BoltzTraP2, band interpolation and search for valleys (4 atoms, 8 bands, 142 irreducible k-points): 10 s on 4 vCPUs (Intel Xeon).", "Together these used 58 vCPU-minutes."]}}